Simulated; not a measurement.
{"title": "GeBr₂ leaving (*Ge)₂(*GeBr)GeBr, with its neighbour's Br, on Ge(100)-(2×1), with one Br on each dimer atom", "sort": "elimination of a divalent product", "process": "chemical etching, by neutral molecules or atoms in a vacuum, with no ions, light or solvent", "equation": "(*Ge)₂(*GeBr)GeBr → the surface without it + GeBr₂(g)", "notation": "A star marks an atom that is bound to the rest of the solid, a dot a dangling bond, and (g) one molecule or atom in the gas.", "surface": "Ge(100)-(2×1), with one Br on each dimer atom. It was made from the H-ended face, with Br in place of each H.", "series": [{"series": "A surface atom takes its neighbour's end group and leaves with two (the atom's end groups: Br; the atom's bonds to the solid: 3; the group that moves: Br)", "what_changes": "the surface and its site", "here": "Ge(100)-(2×1), with one Br on each dimer atom; site 1; (*Ge)₂(*GeBr)GeBr"}, {"series": "A surface atom takes its neighbour's end group and leaves with two (the surface: Ge(100)-(2×1), with one X on each dimer atom; the site: 1; the atom's end groups: X; the atom's bonds to the solid: 3; the group that moves: X)", "what_changes": "the halogen X", "here": "Br"}], "method": {"slab": "The slab was cut from the bulk crystal, with 7 atomic layers and an H-capped back. The lowest 2 layers and their H are held. For this record DFT relaxed all but the 32 held atoms of the slab's 80 (Ge₅₆H₁₆Br₈), in a periodic cell of 11.31 by 11.31 Å at 90° (1.28 nm²) that is 27.5 Å high.", "dft": "Plane-wave PAW DFT, with a cutoff of 510 eV (around which the plane waves fade out), a 2×2 mesh of k-points shifted from Γ by 0.5 and 0.5 of a step, Gaussian smearing of 0.01 eV and a dipole correction. Each gas is one molecule in a box, at the same cutoff. Structures were converged on r²SCAN+rVV10's own forces, to 0.03 eV/Å unless a doubt says otherwise, by our optimiser, in which a learned potential only chooses the next point. Each energy is then a single point with a search for lower electronic states, magnetic ones included. The values in HSE06-D3(BJ), rev-vdW-DF2 and RPBE are such single points on r²SCAN+rVV10's structures, and not those methods' own minima or saddles. RPBE has no dispersion term, so can put a state that dispersion binds, as it does a large adsorbed molecule, far too high.", "search": "Paths were searched with the potential PET-MAD (PET-MAD-S 1.6, learned from r²SCAN without spin), with D3(BJ) added. From 3 choices of reacting atoms it relaxed 128 poses with the bonds half made, tried to climb from 14 of them to saddles, and drove the bonds from 26 other starts, and found 6 paths, repeats included. The choices were of these sorts: directly; with the two other neighbours drawn together; with the giver drawn towards the vacancy. 5 of the lowest paths were then tried in DFT. The record gives the lowest, preferring those without side reactions. Each saddle has a negative curvature in DFT, and was followed down on both sides. A lower path, or another reaction altogether, may exist. Beside those counts, a second search from 28 new starts, with another learned potential, offered DFT two further paths. The path that is given came from it. The lowest product was also sought by a second search, from new starts.", "zero_point_terms": "They are harmonic, from the vibrations of 15 atoms at and around the reacting bonds, with all the others held."}, "known_errors": ["Against seven measured activation energies of eliminations from silanes, halodisilanes and germanes in the gas, r²SCAN+rVV10 with zero-point terms was off by 0.18 eV on average (8%), and missed our mark on the changes between like reactions (0.28 eV off, or about 100% of their mean size). On those molecules ωB97M-V (7%) and CCSD(T) (5%) met our marks. Taking SiF₂, SiCl₂, GeCl₂ or GeBr₂ out of a whole dimer on a perfect (100) terrace needed about twice the energy that their measured desorption temperatures imply (2.1 eV or 93% more, for an assumed prefactor of 10¹⁴ per second), which missed our mark, so a real face probably loses them by another route.", "In a random 44 steps with a whole barrier, a harder search from another seed moved that by a mean 0.04 eV (3%), and lowered no highest saddle by over 0.05 eV, but in two it found only a barrier 0.3 or 0.5 eV (5 or 48%) higher. Of eight with a partial or stray path, it lowered one by 1.05 eV (75% of those barriers' mean). Of 11 with no barrier, it gave a saddle in one. ", "Energies are electronic ones, extrapolated to no smearing, with no zero-point, thermal or entropy terms and no spin–orbit coupling. They hold for this slab and coverage, and the slab's size wasn't varied for this case."], "doubts": ["This takes an atom from a perfect terrace, and leaves its neighbour stranded beside the vacancy. On a real face that neighbour can move away, and atoms at steps and defects can leave first, which weren't calculated."], "reacting_bonds": {"mechanism_searched": "The reacting Ge atom takes Br from a neighbour to which it's bonded, and parts from all three of its neighbours.", "site_and_mechanism": "with the giver drawn towards the vacancy", "bonds_to_form": ["Ge49–Br76"], "bonds_to_break": ["Ge52–Br76", "Ge49–Ge41", "Ge49–Ge42", "Ge49–Ge52"], "pairs_that_the_search_drew_together": ["Ge52–Ge41", "Ge52–Ge42"]}, "outcome": "Three saddles were found on the path. The step's largest rise is from the surface before the step to the products apart.", "values": [{"quantity": "barrier", "definition": "The energy of saddle 3 less that of the surface before the step. It's the path's largest rise from a minimum to a later saddle.", "eV": {"r²SCAN+rVV10": 3.08, "HSE06-D3(BJ)": 3.22, "rev-vdW-DF2": 2.04, "RPBE": 1.9}, "agreement": "The slab's 3 methods with dispersion span 1.18 eV, or 38% of r²SCAN+rVV10's value.", "zero_point_term_to_add_eV": {"r²SCAN+rVV10": -0.07}}, {"quantity": "reverse barrier", "definition": "The energy of saddle 3 less that of the path's end. It's the largest such rise on the way back from the path's end.", "eV": {"r²SCAN+rVV10": 0.14, "HSE06-D3(BJ)": 0.17, "rev-vdW-DF2": 0.07, "RPBE": -0.07}, "agreement": "The slab's 3 methods with dispersion span 0.10 eV, or 71% of r²SCAN+rVV10's value. RPBE, without dispersion, has the opposite sign to r²SCAN+rVV10.", "zero_point_term_to_add_eV": {"r²SCAN+rVV10": -0.01}}, {"quantity": "largest rise", "definition": "Each method's own largest rise from one state to a later one, between the reactants and the products, among the states that it calculated. In r²SCAN+rVV10 it's from the surface before the step to the products apart.", "eV": {"r²SCAN+rVV10": 3.81, "HSE06-D3(BJ)": 4.12, "rev-vdW-DF2": 2.75, "RPBE": 1.96}, "agreement": "The slab's 3 methods with dispersion span 1.37 eV, or 36% of r²SCAN+rVV10's value.", "zero_point_term_to_add_eV": {"r²SCAN+rVV10": -0.08}}, {"quantity": "reaction energy", "definition": "The energy of the products apart less that of the surface before the step. It's negative where the step releases energy. The surface after is the lowest of 3 relaxed forms.", "eV": {"r²SCAN+rVV10": 3.81, "HSE06-D3(BJ)": 4.12, "rev-vdW-DF2": 2.75, "RPBE": 1.69}, "agreement": "The slab's 3 methods with dispersion agree on the sign, and span 1.37 eV, or 36% of r²SCAN+rVV10's value. RPBE, without dispersion, has the same sign as r²SCAN+rVV10.", "zero_point_term_to_add_eV": {"r²SCAN+rVV10": -0.08}}, {"quantity": "reaction energy before anything leaves", "definition": "The energy of the path's end less that of the surface before the step.", "eV": {"r²SCAN+rVV10": 2.95, "HSE06-D3(BJ)": 3.05, "rev-vdW-DF2": 1.97, "RPBE": 1.96}, "agreement": "The slab's 3 methods with dispersion agree on the sign, and span 1.08 eV, or 37% of r²SCAN+rVV10's value. RPBE, without dispersion, has the same sign as r²SCAN+rVV10.", "zero_point_term_to_add_eV": {"r²SCAN+rVV10": -0.07}}, {"quantity": "desorption energy of what leaves", "definition": "The energy of the products apart less that of the path's end. It includes the surface's relaxation afterwards, and no barrier to it was searched for.", "eV": {"r²SCAN+rVV10": 0.87, "HSE06-D3(BJ)": 1.07, "rev-vdW-DF2": 0.78, "RPBE": -0.28}, "agreement": "The slab's 3 methods with dispersion agree on the sign, and span 0.29 eV, or 33% of r²SCAN+rVV10's value. RPBE, without dispersion, has the opposite sign to r²SCAN+rVV10.", "zero_point_term_to_add_eV": {"r²SCAN+rVV10": -0.01}}], "rate_constants": {"about": "log₁₀ of rates in s⁻¹ over one saddle at one site, by harmonic transition-state theory. Each takes its method's energies, and r²SCAN+rVV10's quantum vibrations of the atoms that the zero-point terms cover, with those under 50 cm⁻¹ raised to that. The spread is that of the methods with dispersion. It isn't the whole error, since tunnelling, other paths, anharmonic motion and the other atoms' entropy are left out. None is given where a barrier is too low for the theory, or from a molecule that the method binds by under 3kT. They haven't been checked against measurements, and aren't rates of growth or etching.", "tables": [{"of": "From the surface before the step over saddle 3. The products lie above this saddle, so the whole step can be far slower.", "rates": [{"celsius": 25, "log10_per_second": {"r²SCAN+rVV10": -37.2, "HSE06-D3(BJ)": -39.5, "rev-vdW-DF2": -19.5, "RPBE": -17.1}, "spread_in_decades": 20.0}, {"celsius": 250, "log10_per_second": {"r²SCAN+rVV10": -14.9, "HSE06-D3(BJ)": -16.2, "rev-vdW-DF2": -4.8, "RPBE": -3.4}, "spread_in_decades": 11.4}, {"celsius": 600, "log10_per_second": {"r²SCAN+rVV10": -3.0, "HSE06-D3(BJ)": -3.8, "rev-vdW-DF2": 3.0, "RPBE": 3.9}, "spread_in_decades": 6.8}]}, {"of": "Backwards from the path's end over saddle 3.", "rates": [{"celsius": 25, "log10_per_second": {"r²SCAN+rVV10": 9.8, "HSE06-D3(BJ)": 9.2, "rev-vdW-DF2": 10.9, "RPBE": null}, "spread_in_decades": 1.7}, {"celsius": 250, "log10_per_second": {"r²SCAN+rVV10": 10.8, "HSE06-D3(BJ)": 10.5, "rev-vdW-DF2": 11.4, "RPBE": null}, "spread_in_decades": 0.9}, {"celsius": 600, "log10_per_second": {"r²SCAN+rVV10": 11.3, "HSE06-D3(BJ)": 11.1, "rev-vdW-DF2": 11.7, "RPBE": null}, "spread_in_decades": 0.6}]}]}, "notes": ["Where two minima follow each other on the path, the saddle between them wasn't located. They can differ in conformation or in bonding.", "A separate search over sites and conformers found no product of this equation alone that lies more than 0.05 eV below this path's.", "HSE06-D3(BJ)'s values are less sure, since the program warned of saddle 2 (dispersion reference change)."], "states": {"about": "All of these are r²SCAN+rVV10's, unless a key names another method. An atom's number is its place in the cell, and a bonded neighbour is any atom within about 1.3 times the sum of the covalent radii, which at a saddle can be a mere contact. Energies count from the surface before the step, with any arriving gas far away. An imaginary wavenumber is from DFT's curvature along a direction that the optimiser's model gave, so its size is a lower limit. Bader's charges are left out where their basins were doubtful, and on a slab with covalent bonds between like atoms, where their signs can mislead. Löwdin's are on another scale, and are too positive by the electrons that their orbitals miss, as their mean shows. A slab's gap and edges are those of the whole thin slab at its k-points, surface states and underside included, so they aren't the material's own. Those points omit Γ, so they can overstate even the slab's gap, and serve only to compare states. Where a molecule has no bound empty level, its LUMO is a state of its box. The dipole is the whole cell's, and is positive where its positive end is on top.", "in_order": [{"state": "the surface before the step", "is": "a minimum", "energy_eV": 0.0, "lengths_Å": {"Ge49–Br76": 3.94, "Ge52–Br76": 2.3, "Ge49–Ge41": 2.45, "Ge49–Ge42": 2.45, "Ge49–Ge52": 2.52, "Ge52–Ge41": 3.95, "Ge52–Ge42": 3.95}, "bonded_neighbours_Å": {"Ge41": "Ge49 2.45, Ge56 2.45, Ge36 2.46, Ge33 2.47", "Ge42": "Ge49 2.45, Ge50 2.45, Ge37 2.46, Ge34 2.47", "Ge49": "Br73 2.30, Ge41 2.45, Ge42 2.45, Ge52 2.52", "Ge52": "Br76 2.30, Ge44 2.45, Ge45 2.45, Ge49 2.52", "Br76": "Ge52 2.30"}, "loewdin_charges_e": {"Ge41": 0.0, "Ge42": 0.0, "Ge49": 0.24, "Ge52": 0.24, "Br76": -0.13, "mean of all atoms": 0.03}, "gap_eV": {"r²SCAN+rVV10": 1.27, "HSE06-D3(BJ)": 1.69}, "band_edges_from_the_vacuum_eV": {"r²SCAN+rVV10": {"highest_filled": -6.05, "lowest_empty": -4.78}, "HSE06-D3(BJ)": {"highest_filled": -6.3, "lowest_empty": -4.6}}, "dipole_e_Å": -0.9}, {"state": "the path's start", "is": "a minimum", "energy_eV": 0.0, "lengths_Å": {"Ge49–Br76": 3.94, "Ge52–Br76": 2.3, "Ge49–Ge41": 2.45, "Ge49–Ge42": 2.45, "Ge49–Ge52": 2.52, "Ge52–Ge41": 3.95, "Ge52–Ge42": 3.95}}, {"state": "saddle 1", "is": "a saddle", "energy_eV": 2.32, "lengths_Å": {"Ge49–Br76": 3.0, "Ge52–Br76": 2.4, "Ge49–Ge41": 4.13, "Ge49–Ge42": 3.21, "Ge49–Ge52": 2.5, "Ge52–Ge41": 3.89, "Ge52–Ge42": 3.85}, "angles_deg": {"Ge52–Br76–Ge49": 54, "Ge41–Ge49–Br76": 110, "Ge42–Ge49–Br76": 133, "Ge52–Ge49–Br76": 51}, "imaginary_wavenumber_per_cm": 68, "bonded_neighbours_Å": {"Ge41": "Ge36 2.47, Ge33 2.49, Ge56 2.56", "Ge42": "Ge37 2.48, Ge34 2.50, Ge50 2.57", "Ge49": "Br73 2.34, Ge52 2.50", "Ge52": "Br76 2.40, Ge44 2.43, Ge45 2.44, Ge49 2.50", "Br76": "Ge52 2.40"}, "loewdin_charges_e": {"Ge41": 0.07, "Ge42": -0.04, "Ge49": 0.3, "Ge52": 0.15, "Br76": -0.13, "mean of all atoms": 0.03}, "gap_eV": {"r²SCAN+rVV10": 0.28, "HSE06-D3(BJ)": 0.55}, "dipole_e_Å": -0.88}, {"state": "intermediate 1", "is": "a minimum", "energy_eV": 2.24, "lengths_Å": {"Ge49–Br76": 2.7, "Ge52–Br76": 2.47, "Ge49–Ge41": 4.72, "Ge49–Ge42": 4.12, "Ge49–Ge52": 2.55, "Ge52–Ge41": 3.9, "Ge52–Ge42": 3.81}}, {"state": "saddle 2", "is": "a saddle", "energy_eV": 2.91, "lengths_Å": {"Ge49–Br76": 2.62, "Ge52–Br76": 2.58, "Ge49–Ge41": 4.23, "Ge49–Ge42": 3.63, "Ge49–Ge52": 3.02, "Ge52–Ge41": 3.4, "Ge52–Ge42": 3.54}, "angles_deg": {"Ge52–Br76–Ge49": 71, "Ge41–Ge49–Br76": 101, "Ge42–Ge49–Br76": 114, "Ge52–Ge49–Br76": 54}, "imaginary_wavenumber_per_cm": 33, "bonded_neighbours_Å": {"Ge41": "Ge36 2.47, Ge33 2.50, Ge56 2.58", "Ge42": "Ge34 2.48, Ge37 2.49, Ge50 2.59", "Ge49": "Br73 2.33, Br76 2.62, Br74 2.88, Ge52 3.02", "Ge52": "Ge44 2.47, Ge45 2.50, Ge49 3.02, Br76 2.58", "Br76": "Ge52 2.58, Ge49 2.62"}, "loewdin_charges_e": {"Ge41": 0.03, "Ge42": -0.01, "Ge49": 0.44, "Ge52": 0.07, "Br76": -0.07, "mean of all atoms": 0.03}, "gap_eV": {"r²SCAN+rVV10": 0.3, "HSE06-D3(BJ)": 0.51}, "dipole_e_Å": -0.78, "other_bonds_since_the_reactants": "Ge49–Br74 formed"}, {"state": "intermediate 2", "is": "a minimum", "energy_eV": 2.87, "lengths_Å": {"Ge49–Br76": 2.59, "Ge52–Br76": 2.58, "Ge49–Ge41": 4.51, "Ge49–Ge42": 4.05, "Ge49–Ge52": 3.3, "Ge52–Ge41": 3.45, "Ge52–Ge42": 3.4}, "other_bonds_since_the_reactants": "Ge41–Ge42 and Ge49–Br74 formed"}, {"state": "intermediate 3", "is": "a minimum", "energy_eV": 2.87, "lengths_Å": {"Ge49–Br76": 2.59, "Ge52–Br76": 2.57, "Ge49–Ge41": 4.83, "Ge49–Ge42": 4.35, "Ge49–Ge52": 3.31, "Ge52–Ge41": 3.5, "Ge52–Ge42": 3.45}, "other_bonds_since_the_reactants": "Ge41–Ge42 and Ge49–Br74 formed"}, {"state": "saddle 3", "is": "a saddle", "energy_eV": 3.08, "lengths_Å": {"Ge49–Br76": 2.44, "Ge52–Br76": 3.2, "Ge49–Ge41": 4.71, "Ge49–Ge42": 3.6, "Ge49–Ge52": 4.59, "Ge52–Ge41": 3.31, "Ge52–Ge42": 3.38}, "angles_deg": {"Ge52–Br76–Ge49": 108, "Ge41–Ge49–Br76": 72, "Ge42–Ge49–Br76": 88, "Ge52–Ge49–Br76": 42}, "imaginary_wavenumber_per_cm": 18, "bonded_neighbours_Å": {"Ge41": "Ge36 2.47, Ge33 2.51, Ge56 2.57", "Ge42": "Ge37 2.49, Ge34 2.49, Ge50 2.57", "Ge49": "Br73 2.36, Br76 2.44, Br74 2.77", "Ge52": "Ge44 2.48, Ge45 2.50", "Br76": "Ge49 2.44"}, "loewdin_charges_e": {"Ge41": 0.03, "Ge42": 0.0, "Ge49": 0.37, "Ge52": 0.2, "Br76": -0.2, "mean of all atoms": 0.03}, "gap_eV": {"r²SCAN+rVV10": 0.23, "HSE06-D3(BJ)": 0.43}, "dipole_e_Å": -1.06, "other_bonds_since_the_reactants": "Ge49–Br74 formed"}, {"state": "the path's end", "is": "a minimum", "energy_eV": 2.95, "lengths_Å": {"Ge49–Br76": 2.43, "Ge52–Br76": 3.89, "Ge49–Ge41": 4.97, "Ge49–Ge42": 3.86, "Ge49–Ge52": 5.55, "Ge52–Ge41": 3.65, "Ge52–Ge42": 3.64}, "bonded_neighbours_Å": {"Ge41": "Ge36 2.48, Ge33 2.50, Ge56 2.58", "Ge42": "Ge37 2.47, Ge34 2.50, Ge50 2.58", "Ge49": "Br73 2.36, Br76 2.43, Br78 2.95", "Ge52": "Ge44 2.48, Ge45 2.48", "Br76": "Ge49 2.43"}, "loewdin_charges_e": {"Ge41": 0.05, "Ge42": 0.01, "Ge49": 0.33, "Ge52": 0.22, "Br76": -0.24, "mean of all atoms": 0.03}, "gap_eV": {"r²SCAN+rVV10": 0.42, "HSE06-D3(BJ)": 0.7}, "dipole_e_Å": -1.09, "other_bonds_since_the_reactants": "Ge49–Br78 formed"}, {"state": "the surface after the step", "is": "a minimum", "lengths_Å": {"Ge52–Ge41": 3.64, "Ge52–Ge42": 3.65}, "bonded_neighbours_Å": {"Ge41": "Ge36 2.47, Ge33 2.50, Ge56 2.57", "Ge42": "Ge37 2.47, Ge34 2.49, Ge50 2.57", "Ge52": "Ge44 2.48, Ge45 2.48"}, "loewdin_charges_e": {"Ge41": 0.02, "Ge42": 0.02, "Ge52": 0.19, "mean of all atoms": 0.03}, "gap_eV": {"r²SCAN+rVV10": 0.37, "HSE06-D3(BJ)": 0.65}, "band_edges_from_the_vacuum_eV": {"r²SCAN+rVV10": {"highest_filled": -6.07, "lowest_empty": -5.7}, "HSE06-D3(BJ)": {"highest_filled": -6.29, "lowest_empty": -5.63}}, "dipole_e_Å": -0.85}, {"state": "the leaving gas", "is": "a molecule of GeBr₂", "lengths_Å": {"Ge49–Br76": 2.34}, "bonded_neighbours_Å": {"Ge49": "Br76 2.34, Br73 2.34", "Br76": "Ge49 2.34"}, "loewdin_charges_e": {"Ge49": 0.48, "Br76": -0.17, "mean of all atoms": 0.04}, "homo_lumo_gap_eV": {"r²SCAN+rVV10": 3.2, "HSE06-D3(BJ)": 3.9}}]}, "structures": {"about": "Positions in Å of the reacting groups and the atoms that hold them, with the vacuum along +z. The minima and saddles are r²SCAN+rVV10's. The slab is periodic in its plane, so two bonded atoms may be printed a cell apart.", "the path's start": "Ge33 2.83 5.66 12.70; Ge34 5.66 8.49 12.70; Ge36 5.66 2.83 12.47; Ge37 8.48 5.66 12.47; Ge41 4.31 4.18 14.01; Ge42 7.13 7.01 14.01; Ge44 7.01 1.48 14.01; Ge45 9.84 4.31 14.01; Ge49 6.18 5.13 15.26; Ge50 9.01 7.96 15.26; Ge52 7.96 3.35 15.26; Ge56 3.35 2.31 15.26; Br73 5.64 5.67 17.43; Br74 8.46 8.50 17.43; Br76 8.50 2.82 17.44; Br78 2.85 8.47 17.44", "saddle 1": "Ge33 2.85 5.68 12.69; Ge34 5.67 8.45 12.72; Ge36 5.70 2.88 12.50; Ge37 8.43 5.62 12.52; Ge41 4.53 4.43 14.02; Ge42 6.83 6.71 14.08; Ge44 7.02 1.44 14.01; Ge45 9.84 4.23 14.00; Ge49 7.50 5.16 16.81; Ge50 8.84 7.86 15.20; Ge52 8.02 3.25 15.29; Ge56 3.44 2.47 15.24; Br73 5.42 4.63 17.74; Br74 8.41 8.61 17.35; Br76 8.97 2.62 17.41; Br78 3.00 8.37 17.35", "saddle 2": "Ge33 2.88 5.66 12.70; Ge34 5.64 8.47 12.68; Ge36 5.75 2.86 12.49; Ge37 8.42 5.61 12.49; Ge41 4.66 4.47 14.00; Ge42 6.76 6.70 14.00; Ge44 7.12 1.46 14.03; Ge45 9.73 4.19 14.04; Ge49 6.92 5.50 17.43; Ge50 8.83 7.72 15.17; Ge52 7.67 3.52 15.27; Ge56 3.57 2.49 15.25; Br73 5.97 5.58 19.55; Br74 8.39 7.98 17.53; Br76 8.41 3.36 17.73; Br78 3.00 8.38 17.38", "saddle 3": "Ge33 2.87 5.67 12.71; Ge34 5.63 8.47 12.71; Ge36 5.73 2.88 12.50; Ge37 8.41 5.62 12.51; Ge41 4.61 4.46 14.04; Ge42 6.80 6.72 14.06; Ge44 7.14 1.50 14.05; Ge45 9.74 4.18 14.04; Ge49 6.03 7.29 17.53; Ge50 8.87 7.79 15.15; Ge52 7.60 3.65 15.22; Ge56 3.53 2.48 15.26; Br73 5.70 8.00 19.75; Br74 8.54 8.45 17.42; Br76 6.86 5.04 18.01; Br78 2.75 8.48 17.46", "the path's end": "Ge33 2.86 5.69 12.71; Ge34 5.62 8.46 12.72; Ge36 5.71 2.91 12.49; Ge37 8.41 5.60 12.48; Ge41 4.62 4.51 14.04; Ge42 6.79 6.67 14.02; Ge44 7.14 1.56 14.01; Ge45 9.76 4.16 14.01; Ge49 5.49 8.12 17.35; Ge50 8.82 7.75 15.19; Ge52 7.84 3.47 15.42; Ge56 3.51 2.51 15.24; Br73 5.56 8.49 19.68; Br74 8.47 8.31 17.44; Br76 5.32 5.69 17.38; Br78 2.58 8.58 17.52"}, "run_times": ["r²SCAN+rVV10 relaxation, with the learned potential PET-MAD choosing the steps, 7 runs (77 to 80 atoms): 38 to 718 s each on 16 vCPUs (AMD EPYC, Intel Xeon).", "r²SCAN+rVV10 single point, with a search for lower electronic states, 16 runs (77 to 80 atoms): 90 to 360 s each on 16 vCPUs (AMD EPYC, Intel Xeon 6975P-C).", "search for the step's paths with the learned potential PET-MAD and D3(BJ) (80 atoms): 6,785 s on 16 vCPUs (AMD EPYC).", "starts for a second search with the learned potential PET-MAD and D3(BJ) (80 atoms): 287 s on 8 vCPUs (AMD EPYC).", "searches for saddles and their ends with a learned potential, and not DFT (80 atoms): 93 s on one shared H100.", "single points on a second search's paths with the learned potential PET-MAD and D3(BJ) (80 atoms): 38 s on 4 vCPUs (AMD EPYC).", "r²SCAN+rVV10 search for saddles and their ends in the DFT code, with the learned potential PET-MAD choosing the steps (80 atoms): 6,497 s on 16 vCPUs (AMD EPYC).", "search for the lowest product with the learned potential PET-MAD and D3(BJ) (80 atoms): 149 s on 16 vCPUs (AMD EPYC).", "first guesses at the step's saddles with the learned potential PET-MAD and D3(BJ) (80 atoms): 251 s on 16 vCPUs (AMD EPYC).", "relaxations with a learned potential, and not DFT (77 atoms): 4 s on one shared H100.", "checks of the proposed structures with the learned potential PET-MAD and D3(BJ) (80 atoms): 20 s on 8 vCPUs (AMD EPYC).", "r²SCAN+rVV10 relaxation of a molecule in the DFT code, with the learned potential PET-MAD choosing the steps (3 atoms): 18 s on 8 vCPUs (AMD EPYC).", "r²SCAN+rVV10 single point of a molecule in the DFT code, with a search for lower electronic states (3 atoms): 19 s on 8 vCPUs (AMD EPYC).", "rev-vdW-DF2 single point of a molecule in the DFT code, with a search for lower electronic states (3 atoms): 15 s on 8 vCPUs (AMD EPYC).", "RPBE single point of a molecule in the DFT code, with a search for lower electronic states (3 atoms): 7 s on 8 vCPUs (AMD EPYC).", "HSE06-D3(BJ) single point of a molecule in the DFT code, with a search for lower electronic states (3 atoms): 17 s on 8 vCPUs (AMD EPYC).", "rev-vdW-DF2 single point, with a search for lower electronic states (80 atoms): 136 s on 16 vCPUs (AMD EPYC).", "RPBE single point, with a search for lower electronic states (80 atoms): 71 s on 16 vCPUs (AMD EPYC).", "HSE06-D3(BJ) single point, with a search for lower electronic states (80 atoms): 21 s on one H200.", "rev-vdW-DF2 single points on 5 structures in the DFT code, with a search for lower electronic states (80 atoms): 1,122 s on 16 vCPUs (Intel Xeon).", "RPBE single points on 5 structures in the DFT code, with a search for lower electronic states (80 atoms): 489 s on 16 vCPUs (AMD EPYC).", "HSE06-D3(BJ) single points on 5 structures in the DFT code, with a search for lower electronic states (80 atoms): 96 s on one H200.", "r²SCAN+rVV10 force constants by finite differences in the DFT code, 6 runs (77 to 80 atoms): 1,805 to 2,751 s each on 16 vCPUs (AMD EPYC 9755, Intel Xeon 6975P-C).", "r²SCAN+rVV10 force constants by finite differences in the DFT code (3 atoms): 35 s on 8 vCPUs (AMD EPYC)."]}